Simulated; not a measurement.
{"formula": "GeSe", "space_group": "I4/m", "property": "band gap", "method": {"name": "HSE06, without phonons or spin–orbit coupling, but for the values that name the coupling", "program": "our DFT code", "known_error": "In our tests on 150 semiconductors to which it gave 1 to 4 eV, HSE06 missed the measured gap by 0.3 eV on average, and was up to about 1 eV too narrow in ionic ones."}, "notes": ["HSE06's band edges were sought on its k-mesh, at points where the ground state's bands lie at or near their edges, and where its own levels pointed to a narrower gap. So a place that symmetry doesn't fix is usually taken from those bands, and is only rough.", "Coordinates of k are in the reciprocal axes of the conventional cell."], "caution": "The crystal's structure or ground state is in some doubt; see the notes after the results.", "structure": {"cell": {"a": 8.422, "c": 5.719}, "sites": [["Ge", "8h", 0.0594, 0.299, 0], ["Se", "8h", 0.2066, 0.5623, 0]], "relaxed_in": "r²SCAN+rVV10", "starting_structure": "a calculated one from the Alexandria database"}, "values": {"band_gap_eV": 1.29, "gap_type": "indirect", "valence_top_at": "near k = (0.5, 0.17, 0.5)", "conduction_bottom_at": "near k = (0.13, 0.75, 0)", "least_direct_gap_eV": 1.51, "least_direct_gap_at": "near k = (0.42, 0.31, 0.5)", "band_gap_with_spin_orbit_eV": 1.28}, "measured": ["Measured on GeSe (orthorhombic, Pnma): band gap 1.16 eV.", "Measured on GeSe (Pnma): band gap 1.0 eV (single crystal, optical absorption).", "Measured on GeSe (Pnma): band gap 1.08 eV (powder, optical reflectance).", "Measured on GeSe (Pnma): smallest direct gap 1.15 eV (single crystal, room-temperature absorption)."], "ground_state": {"method": "r²SCAN+rVV10", "program": "our DFT code", "energy_above_hull_meV_per_atom": 120, "band_gap_eV": 0.95, "magnetic_order": "none"}, "repeats": [{"of": "relaxation and ground state", "report": ["VASP relaxed GeSe again in r²SCAN+rVV10, from our DFT code's structure but with its own starting spins, with VASP's own PAW files and energies of the elements. Our DFT code's values are in brackets.", "It has space group I4/m, with a = 8.423 Å (8.422 Å), c = 5.721 Å (5.719 Å), and no atom shifted by more than 0.004 Å within the cell.", "Formation energy: −0.115 eV per atom (−0.122).", "Volume: 25.37 Å³ per atom (25.35).", "Gap in HSE06: 1.27 eV (1.29).", "Gap in r²SCAN+rVV10: 0.93 eV (0.95).", "For the gap, VASP ran HSE06 on a coarse k-mesh. Its gap is corrected by the change in our DFT code's from that mesh to the ground state's, which is +0.01 eV."], "run_times": {"this_calculation": ["The learned potential PET-OMat, finite-difference Hessian to precondition DFT's relaxation, 2 runs (8 atoms): 8 s each on 4 vCPUs (Intel Xeon).", "Our DFT code, HSE06 single point with band energies (8 atoms, 3×3×3 k-mesh, bands at 3 k-points): 10 s on 16 vCPUs (AMD EPYC)."]}}, {"of": "a study of the band edges with spin–orbit coupling", "report": ["VASP calculated the crystal again in r²SCAN with spin–orbit coupling, self-consistently and with no atom moved. VASP's levels were taken at the k-points of our DFT code's edges. The bands without the coupling are our DFT code's.", "Band gap with the coupling: 0.97 eV, indirect, from a point near k = (0.17, 0.5, 0.5) to a point near k = (0.14, 0.77, 0.02). Here k is in the reciprocal axes of the conventional cell.", "Without the coupling, neither edge is a threefold level that lies clear of the other bands, so no split-off energy is given.", "The crystal has an inversion, which with time reversal keeps every level twofold, so no band's spins are split."]}], "notes_on_the_results": {"notes": ["The gap with spin–orbit coupling is HSE06's, less the 0.01 eV that the coupling takes from the gap in r²SCAN on this structure.", "The remaining notes are on the crystal's structure and ground state.", "The crystal lies 120 meV per atom above another structure of this formula, one from Alexandria in space group R-3m, whose strongest bonds, judged by their lengths, form layers.", "Another structure of this formula, a measured one (COD 1528768) in space group Pnma, whose strongest bonds, judged by their lengths, form layers, lies 91 meV per atom below the crystal."]}, "run_times": {"this_property": ["Our DFT code, HSE06 single point with band energies, 2 runs (8 atoms, 5×5×5 k-mesh): 15 s (bands at 1 k-point) and 43 s (bands at 9 k-points) on 16 vCPUs.", "Our DFT code, r²SCAN single point, 2 runs (8 atoms): 4 s (45 k-points) and 10 s (256 k-points) on 4 vCPUs (Intel Xeon).", "Our DFT code, r²SCAN single point with band energies, 3 runs (8 atoms, 45 k-points): from 7 s (bands at 42 k-points) to 15 s (bands at 51 k-points) on 4 vCPUs (Intel Xeon), summing to 34 s.", "Our DFT code, r²SCAN+SOC single point with band energies (8 atoms, 45 k-points, with a search for the band edges over many further k-points): 40 s on 16 vCPUs (AMD EPYC).", "Together these used 29 vCPU-minutes.", "Of these, the runs added for a study of the band edges with spin–orbit coupling (methods run: r²SCAN, r²SCAN+SOC) used 14 vCPU-minutes.", "A calculation may also rest on runs that weren't added for it."]}}